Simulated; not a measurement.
{"series": "Responses to fields and strains: Al0.67Sc0.33N with 1 X on cation sites, in a cell of 48 formula units, stress-free", "what_changes": "the element X", "about": "These values are gathered from the members' own records, and the series may have further members that aren't given here. A pair of members is compared in the methods that have both. The methods disagree on it if two put it in opposite orders, each by more than any stated margin, and it's otherwise too close to tell if one is within that margin. Signs are counted likewise. A percentage is null where the mean size is within the margin. Agreement between methods doesn't show that they're right.", "quantities": [{"quantity": "the wurtzite phase's static permittivity along c", "methods_and_checks": ["DFT, for one domain at 0 K, from structures that the learned potential PET-MAD proposed. Each functional has its own relaxations. Against measurements, the static permittivity of stress-free cells in r²SCAN+rVV10 had errors of −35 to +15% (9 values) in AlN and its alloys."], "members": [{"member": "B", "r²SCAN+rVV10": 13.72, "r²SCAN": 13.73, "PBEsol": 14.8, "LDA": 14.6, "HSE06": 13.6}, {"member": "Y", "r²SCAN+rVV10": 13.12, "r²SCAN": 13.09, "PBEsol": 14.14, "LDA": 13.99, "HSE06": 12.96}, {"member": "La", "r²SCAN+rVV10": 13.59, "r²SCAN": 13.63, "PBEsol": 14.56, "LDA": 14.32, "HSE06": 13.4}, {"member": "Lu", "r²SCAN+rVV10": 13.04, "r²SCAN": 13.0, "PBEsol": 14.05, "LDA": 13.91, "HSE06": 12.87}, {"member": "Gd", "r²SCAN+rVV10": 13.14, "r²SCAN": 13.11, "PBEsol": 14.15, "LDA": 13.99, "HSE06": 12.96}, {"member": "In", "r²SCAN+rVV10": 12.93, "r²SCAN": 12.89, "PBEsol": 13.9, "LDA": 13.74, "HSE06": 12.75}], "agreement": {"margin": 0.05, "all methods": {"on_each_member's_sign": {"agree": 6, "disagree": 0}, "on_each_pair's_order": {"agree": 14, "disagree": 0, "too_close_to_tell": 1}}, "r²SCAN against r²SCAN+rVV10": {"on_each_member's_sign": {"agree": 6, "disagree": 0}, "on_each_pair's_order": {"agree": 14, "disagree": 0, "too_close_to_tell": 1}, "mean_difference": -0.015, "mean_absolute_difference_as_percent_of_the_mean_size": 0.2, "mean_absolute_difference_in_changes_between_members_as_percent_of_their_mean_size": 9.8}, "PBEsol against r²SCAN+rVV10": {"on_each_member's_sign": {"agree": 6, "disagree": 0}, "on_each_pair's_order": {"agree": 14, "disagree": 0, "too_close_to_tell": 1}, "mean_difference": 1.01, "mean_absolute_difference_as_percent_of_the_mean_size": 7.6, "mean_absolute_difference_in_changes_between_members_as_percent_of_their_mean_size": 12.5}, "LDA against r²SCAN+rVV10": {"on_each_member's_sign": {"agree": 6, "disagree": 0}, "on_each_pair's_order": {"agree": 14, "disagree": 0, "too_close_to_tell": 1}, "mean_difference": 0.835, "mean_absolute_difference_as_percent_of_the_mean_size": 6.3, "mean_absolute_difference_in_changes_between_members_as_percent_of_their_mean_size": 16.9}, "HSE06 against r²SCAN+rVV10": {"on_each_member's_sign": {"agree": 6, "disagree": 0}, "on_each_pair's_order": {"agree": 14, "disagree": 0, "too_close_to_tell": 1}, "mean_difference": -0.167, "mean_absolute_difference_as_percent_of_the_mean_size": 1.3, "mean_absolute_difference_in_changes_between_members_as_percent_of_their_mean_size": 7.5}}}, {"quantity": "the wurtzite phase's e33, in C/m²", "methods_and_checks": ["DFT, for one domain at 0 K, from structures that the learned potential PET-MAD proposed. Each functional has its own relaxations. Against measurements, the constants e of stress-free cells in r²SCAN+rVV10 had errors of −13 to +24% (14 values) in AlN and its alloys."], "members": [{"member": "B", "r²SCAN+rVV10": 2.67, "r²SCAN": 2.59, "PBEsol": 2.84, "LDA": 2.99, "HSE06": 2.7}, {"member": "Y", "r²SCAN+rVV10": 2.56, "r²SCAN": 2.45, "PBEsol": 2.73, "LDA": 2.89, "HSE06": 2.56}, {"member": "La", "r²SCAN+rVV10": 2.54, "r²SCAN": 2.47, "PBEsol": 2.68, "LDA": 2.8, "HSE06": 2.56}, {"member": "Lu", "r²SCAN+rVV10": 2.56, "r²SCAN": 2.45, "PBEsol": 2.73, "LDA": 2.9, "HSE06": 2.56}, {"member": "Gd", "r²SCAN+rVV10": 2.54, "r²SCAN": 2.43, "PBEsol": 2.71, "LDA": 2.87, "HSE06": 2.54}, {"member": "In", "r²SCAN+rVV10": 2.5, "r²SCAN": 2.39, "PBEsol": 2.64, "LDA": 2.81, "HSE06": 2.49}], "agreement": {"margin": 0.015, "all methods": {"on_each_member's_sign": {"agree": 6, "disagree": 0}, "on_each_pair's_order": {"agree": 10, "disagree": 3, "too_close_to_tell": 2}}, "r²SCAN against r²SCAN+rVV10": {"on_each_member's_sign": {"agree": 6, "disagree": 0}, "on_each_pair's_order": {"agree": 11, "disagree": 2, "too_close_to_tell": 2}, "mean_difference": -0.0983, "mean_absolute_difference_as_percent_of_the_mean_size": 3.8, "mean_absolute_difference_in_changes_between_members_as_percent_of_their_mean_size": 31.2}, "PBEsol against r²SCAN+rVV10": {"on_each_member's_sign": {"agree": 6, "disagree": 0}, "on_each_pair's_order": {"agree": 13, "disagree": 0, "too_close_to_tell": 2}, "mean_difference": 0.16, "mean_absolute_difference_as_percent_of_the_mean_size": 6.2, "mean_absolute_difference_in_changes_between_members_as_percent_of_their_mean_size": 25.8}, "LDA against r²SCAN+rVV10": {"on_each_member's_sign": {"agree": 6, "disagree": 0}, "on_each_pair's_order": {"agree": 12, "disagree": 0, "too_close_to_tell": 3}, "mean_difference": 0.315, "mean_absolute_difference_as_percent_of_the_mean_size": 12.3, "mean_absolute_difference_in_changes_between_members_as_percent_of_their_mean_size": 50.5}, "HSE06 against r²SCAN+rVV10": {"on_each_member's_sign": {"agree": 6, "disagree": 0}, "on_each_pair's_order": {"agree": 11, "disagree": 0, "too_close_to_tell": 4}, "mean_difference": 0.00667, "mean_absolute_difference_as_percent_of_the_mean_size": 0.4, "mean_absolute_difference_in_changes_between_members_as_percent_of_their_mean_size": 28.0}}}, {"quantity": "the wurtzite phase's d33 with its plane clamped, in pm/V", "methods_and_checks": ["DFT, for one domain at 0 K, from structures that the learned potential PET-MAD proposed. Each functional has its own relaxations. Against measurements, the constants d of stress-free cells in r²SCAN+rVV10 had errors of −22 to +28% (9 values) in AlN and its alloys."], "members": [{"member": "B", "r²SCAN+rVV10": 12.86, "r²SCAN": 12.29, "PBEsol": 15.44, "LDA": 15.95, "HSE06": 13.14}, {"member": "Y", "r²SCAN+rVV10": 12.55, "r²SCAN": 11.82, "PBEsol": 15.15, "LDA": 15.85, "HSE06": 12.65}, {"member": "La", "r²SCAN+rVV10": 12.07, "r²SCAN": 11.64, "PBEsol": 14.23, "LDA": 14.46, "HSE06": 12.3}, {"member": "Lu", "r²SCAN+rVV10": 12.62, "r²SCAN": 11.84, "PBEsol": 15.25, "LDA": 16.05, "HSE06": 12.66}, {"member": "Gd", "r²SCAN+rVV10": 12.36, "r²SCAN": 11.65, "PBEsol": 14.87, "LDA": 15.55, "HSE06": 12.42}, {"member": "In", "r²SCAN+rVV10": 11.97, "r²SCAN": 11.23, "PBEsol": 14.21, "LDA": 15.0, "HSE06": 12.0}], "agreement": {"margin": 0.05, "all methods": {"on_each_member's_sign": {"agree": 6, "disagree": 0}, "on_each_pair's_order": {"agree": 11, "disagree": 2, "too_close_to_tell": 2}}, "r²SCAN against r²SCAN+rVV10": {"on_each_member's_sign": {"agree": 6, "disagree": 0}, "on_each_pair's_order": {"agree": 13, "disagree": 0, "too_close_to_tell": 2}, "mean_difference": -0.66, "mean_absolute_difference_as_percent_of_the_mean_size": 5.3, "mean_absolute_difference_in_changes_between_members_as_percent_of_their_mean_size": 36.2}, "PBEsol against r²SCAN+rVV10": {"on_each_member's_sign": {"agree": 6, "disagree": 0}, "on_each_pair's_order": {"agree": 14, "disagree": 0, "too_close_to_tell": 1}, "mean_difference": 2.45, "mean_absolute_difference_as_percent_of_the_mean_size": 19.8, "mean_absolute_difference_in_changes_between_members_as_percent_of_their_mean_size": 55.6}, "LDA against r²SCAN+rVV10": {"on_each_member's_sign": {"agree": 6, "disagree": 0}, "on_each_pair's_order": {"agree": 13, "disagree": 2}, "mean_difference": 3.07, "mean_absolute_difference_as_percent_of_the_mean_size": 24.8, "mean_absolute_difference_in_changes_between_members_as_percent_of_their_mean_size": 97.1}, "HSE06 against r²SCAN+rVV10": {"on_each_member's_sign": {"agree": 6, "disagree": 0}, "on_each_pair's_order": {"agree": 14, "disagree": 0, "too_close_to_tell": 1}, "mean_difference": 0.123, "mean_absolute_difference_as_percent_of_the_mean_size": 1.0, "mean_absolute_difference_in_changes_between_members_as_percent_of_their_mean_size": 29.6}}}, {"quantity": "the wurtzite phase's thickness coupling kt², in %", "methods_and_checks": ["DFT, for one domain at 0 K, from structures that the learned potential PET-MAD proposed. Each functional has its own relaxations. Against measurements, the coupling of stress-free cells in r²SCAN+rVV10 had errors of −4 to +94% (7 values) in AlN and its alloys."], "members": [{"member": "B", "r²SCAN+rVV10": 22.1, "r²SCAN": 20.7, "PBEsol": 25.1, "LDA": 27.0, "HSE06": 22.8}, {"member": "Y", "r²SCAN+rVV10": 21.6, "r²SCAN": 20.0, "PBEsol": 24.8, "LDA": 27.0, "HSE06": 22.0}, {"member": "La", "r²SCAN+rVV10": 20.3, "r²SCAN": 19.2, "PBEsol": 22.8, "LDA": 24.2, "HSE06": 21.0}, {"member": "Lu", "r²SCAN+rVV10": 21.8, "r²SCAN": 20.1, "PBEsol": 25.1, "LDA": 27.4, "HSE06": 22.1}, {"member": "Gd", "r²SCAN+rVV10": 21.2, "r²SCAN": 19.6, "PBEsol": 24.3, "LDA": 26.5, "HSE06": 21.6}, {"member": "In", "r²SCAN+rVV10": 20.7, "r²SCAN": 19.0, "PBEsol": 23.4, "LDA": 25.7, "HSE06": 20.9}], "agreement": {"margin": 0.15, "all methods": {"on_each_member's_sign": {"agree": 6, "disagree": 0}, "on_each_pair's_order": {"agree": 11, "disagree": 2, "too_close_to_tell": 2}}, "r²SCAN against r²SCAN+rVV10": {"on_each_member's_sign": {"agree": 6, "disagree": 0}, "on_each_pair's_order": {"agree": 13, "disagree": 1, "too_close_to_tell": 1}, "mean_difference": -1.52, "mean_absolute_difference_as_percent_of_the_mean_size": 7.1, "mean_absolute_difference_in_changes_between_members_as_percent_of_their_mean_size": 30.7}, "PBEsol against r²SCAN+rVV10": {"on_each_member's_sign": {"agree": 6, "disagree": 0}, "on_each_pair's_order": {"agree": 14, "disagree": 0, "too_close_to_tell": 1}, "mean_difference": 2.97, "mean_absolute_difference_as_percent_of_the_mean_size": 13.9, "mean_absolute_difference_in_changes_between_members_as_percent_of_their_mean_size": 44.1}, "LDA against r²SCAN+rVV10": {"on_each_member's_sign": {"agree": 6, "disagree": 0}, "on_each_pair's_order": {"agree": 13, "disagree": 1, "too_close_to_tell": 1}, "mean_difference": 5.02, "mean_absolute_difference_as_percent_of_the_mean_size": 23.6, "mean_absolute_difference_in_changes_between_members_as_percent_of_their_mean_size": 81.1}, "HSE06 against r²SCAN+rVV10": {"on_each_member's_sign": {"agree": 6, "disagree": 0}, "on_each_pair's_order": {"agree": 13, "disagree": 0, "too_close_to_tell": 2}, "mean_difference": 0.45, "mean_absolute_difference_as_percent_of_the_mean_size": 2.1, "mean_absolute_difference_in_changes_between_members_as_percent_of_their_mean_size": 29.1}}}, {"quantity": "the wurtzite phase's C33, in GPa", "methods_and_checks": ["DFT, for one domain at 0 K, from structures that the learned potential PET-MAD proposed. Each functional has its own relaxations. Against measurements, the stiffness of stress-free cells in r²SCAN+rVV10 had errors of −16 to +14% (19 values) in AlN and its alloys."], "members": [{"member": "B", "r²SCAN+rVV10": 208.0, "r²SCAN": 210.0, "PBEsol": 184.0, "LDA": 188.0, "HSE06": 205.0}, {"member": "Y", "r²SCAN+rVV10": 204.0, "r²SCAN": 207.0, "PBEsol": 180.0, "LDA": 183.0, "HSE06": 203.0}, {"member": "La", "r²SCAN+rVV10": 211.0, "r²SCAN": 212.0, "PBEsol": 188.0, "LDA": 194.0, "HSE06": 208.0}, {"member": "Lu", "r²SCAN+rVV10": 203.0, "r²SCAN": 207.0, "PBEsol": 179.0, "LDA": 181.0, "HSE06": 202.0}, {"member": "Gd", "r²SCAN+rVV10": 205.0, "r²SCAN": 209.0, "PBEsol": 182.0, "LDA": 185.0, "HSE06": 204.0}, {"member": "In", "r²SCAN+rVV10": 208.0, "r²SCAN": 212.0, "PBEsol": 186.0, "LDA": 188.0, "HSE06": 208.0}], "agreement": {"margin": 1.5, "all methods": {"on_each_member's_sign": {"agree": 6, "disagree": 0}, "on_each_pair's_order": {"agree": 10, "disagree": 0, "too_close_to_tell": 5}}, "r²SCAN against r²SCAN+rVV10": {"on_each_member's_sign": {"agree": 6, "disagree": 0}, "on_each_pair's_order": {"agree": 10, "disagree": 0, "too_close_to_tell": 5}, "mean_difference": 3.0, "mean_absolute_difference_as_percent_of_the_mean_size": 1.5, "mean_absolute_difference_in_changes_between_members_as_percent_of_their_mean_size": 40.0}, "PBEsol against r²SCAN+rVV10": {"on_each_member's_sign": {"agree": 6, "disagree": 0}, "on_each_pair's_order": {"agree": 12, "disagree": 0, "too_close_to_tell": 3}, "mean_difference": -23.3, "mean_absolute_difference_as_percent_of_the_mean_size": 11.3, "mean_absolute_difference_in_changes_between_members_as_percent_of_their_mean_size": 25.5}, "LDA against r²SCAN+rVV10": {"on_each_member's_sign": {"agree": 6, "disagree": 0}, "on_each_pair's_order": {"agree": 12, "disagree": 0, "too_close_to_tell": 3}, "mean_difference": -20.0, "mean_absolute_difference_as_percent_of_the_mean_size": 9.7, "mean_absolute_difference_in_changes_between_members_as_percent_of_their_mean_size": 50.9}, "HSE06 against r²SCAN+rVV10": {"on_each_member's_sign": {"agree": 6, "disagree": 0}, "on_each_pair's_order": {"agree": 10, "disagree": 0, "too_close_to_tell": 5}, "mean_difference": -1.5, "mean_absolute_difference_as_percent_of_the_mean_size": 0.7, "mean_absolute_difference_in_changes_between_members_as_percent_of_their_mean_size": 38.2}}}]}